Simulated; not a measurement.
{"subject": "A step of wet etching: the Si–O bond of Si(OSiH₃)(CH₃)₂–OSiH₃, attacked in water by H₂F₃⁻, with 3 further water molecules", "context": "The cluster is a free molecule that stands for one site of a low-k organosilicate, with no lattice to hold it. The etchant is met in concentrated HF. Clusters and etchants are crossed systematically, so this needn't be a workable etch, and one step's rate isn't a film's etch rate.", "cluster_smiles": "C[Si:1](C)(O[SiH3])[O:2][SiH3]", "etchant_smiles": "[F-:3].F.F", "numbered_atoms": "1 is the centre, 2 leaves it, and 3 or an atom like it attacks. Protons on N, O, S and halogens are free to move, so the names are of the starting forms.", "total_charge": -1, "method": {"search": "A learned potential (OrbMol-v2), with a correction for the solvent that we fitted to DFT, searched at random for the complexes, intermediates and saddles, with protons passing directly or by way of the other molecules. It kept only paths on which the named etchant breaks the named bond, though a water may bind the centre too, and which leave the cluster's other bonds whole. So an attack by another of the molecules, on another bond or on a capping group may be faster. Most of that search ran on a quicker network that we taught to copy the potential, which then refined the lowest. All structures are closed shells, so no path by way of radicals, or of the solid's own electrons and holes, was searched.", "structures_and_vibrations": "B3LYP-D4 in PySCF, in a C-PCM continuum of water with SMD's radii (but at least 2 Å for metals), then converged the lowest candidates, followed each saddle downhill to both its ends by relaxations in short steps, and gave the vibrations, by differences of its forces. Its basis is def2-SVP on H to F, and def2-TZVP on heavier atoms without the main groups' f functions, with diffuse functions on N, chalcogens and halogens. Every structure, vibration and energy here is from DFT or beyond. ", "energies": "Final energies are single points by PySCF, in the def2-TZVPD basis with density fitting, in SMD's continuum of water at 25 °C, with SMD18's radii for Br and I and at least 2 Å for each metal. Elements past Kr have def2's scalar-relativistic core potentials, and there is no other relativity, no spin–orbit coupling and no counterpoise correction. The second continuum is C-PCM, with 1.2 times the van der Waals radii (1.32 Å for H, and at least 2.4 Å for metals) and no surface tensions. The values in a vacuum are on the same structures. There most ions with two or more negative charges don't bind their last electrons, which only the basis holds in. CCSD(T) is a composite estimate of its basis limit in a vacuum, with ωB97M-V's solvation energy added: Hartree–Fock in quadruple zeta, MP2's correlation extrapolated from triple and quadruple zeta (both by PySCF), and Psi4's DLPNO-CCSD(T) less its local MP2 in triple zeta, with its normal cut-offs, but for a tight one on pairs and looser ones on triples. The bases are jun-cc-pV(n+d)Z for H, B to F and Al to Cl, cc-pwCVnZ for the d block, and aug-cc-pwCVnZ less its highest diffuse shell for the heavier p block, with core potentials from Cu on. The d block's outer cores and the heavier p block's d shells are correlated, and other cores are frozen. On 14 small reactions of ours, the local approximation was 0.014 eV (0.6% of their mean size) from canonical CCSD(T) on average, and at most 0.04 eV (3%), and bound every complex a little too weakly.", "charges_and_bond_orders": "Charges, Wiberg's bond orders (both in intrinsic atomic orbitals) and frontier levels are ωB97M-V's in SMD. Atoms are numbered by their lines in that point's own structure, and angles are in degrees.", "free_energies": "A free energy adds to each method's energy the zero-point and thermal terms of a rigid rotor and harmonic oscillator, with Grimme's free-rotor entropy for soft modes, at 1 mol/L. Each state is the lowest arrangement that was found for it, with no symmetry number or entropy of conformers, so values are for one bond. Changes of conformer and of hydrogen bonds, the moves of protons away from an intermediate's centre or within the reactants' and products' complexes, and a metal's uptake of water are all taken to be fast.", "barriers_and_rates": "The barrier is the largest rise in free energy along the path, from the separate reactants, their complex, or any intermediate that is reached before that rise's top. B3LYP-D4, with estimated thermal terms, judges which minima off the path are so reached. But where such a minimum seemed deep enough to raise the barrier, and its way in lay within about 30 kJ/mol of that top, ωB97M-V at 25 °C settles it for all methods. Every method's barrier is along the path that is lowest by ωB97M-V, which needn't be its own lowest. Rates are Eyring's, with no tunnelling or recrossing. The continuum is that of pure water at 25 °C at every temperature, which is a rough stand-in for a hot or concentrated bath, and its own entropy is counted in the energy. Bringing molecules together costs a gas's entropy here, so a barrier from the separate reactants probably grows too fast with temperature, by roughly 15 kJ/mol in 100 K, and these rates give no reliable activation energy."}, "known_errors": "These calculations missed their check against measurements, in every method. On 31 measured rates of molecules in water, ωB97M-V's barriers are 13 kJ/mol (17%) off on average, which is over a hundredfold in rate. It orders 49 of 53 clearly different pairs of molecules' rates rightly, but its differences are about as far off as the measured ones are large. Against 19 etch rates of Si, Ge and their compounds, each taken as one site's barrier, it's 27 kJ/mol (30%) off, and orders only 16 of 21 clear pairs rightly, so it doesn't predict selectivities. Its 22 activation energies are 30 kJ/mol (51%) too low on average. No molecule tested an oxidation, fluoride's attack on Si, or any bond of Si or Ge but Si–O, and nothing tested HfO₂, ZrO₂, a low-k film or any III–V compound but AlN. For Si–O bonds, ωB97M-V's barriers are 13 kJ/mol (19%) too high on average for four methylsiloxanes with H₃O⁺ and OH⁻, but 30 (30%) too low against six etch rates of silica. In our own tests, three new searches in place of the one, with an earlier and less thorough way of following them up, moved 102 barriers by 4 kJ/mol (6%) on average, 13 of them by over 10, and by at most 26. Converging and vibrating the structures again in a triple-zeta basis on every atom moved 21 smaller cases' barriers by 1.2 kJ/mol (1.4%) on average, and by at most 4. The forces leave out the grid's response. Adding it, on a finer grid, moved 34 structures' free energies by 0.3 kJ/mol on average (0.4% of a typical barrier), and by at most 3.", "separate_reactants": {"about": "The zero of every level is the cluster alone at 1 mol/L, and the etchant together with its waters at 1 mol/L, each in the continuum.", "cluster": {"centre": "Si2", "centre's_charge": 1.73, "centre's_neighbours": [{"atoms": "Si2–O6", "group": "O(Si), which leaves", "length_ang": 1.654, "bond_order": 0.71, "charge": -1.01, "hydrogen_bonds_accepted": 0}, {"atoms": "Si2–C1", "group": "CH₃", "length_ang": 1.85, "bond_order": 0.82, "charge": -0.93, "angle_from_the_leaving_atom": 108}, {"atoms": "Si2–C3", "group": "CH₃", "length_ang": 1.85, "bond_order": 0.82, "charge": -0.93, "angle_from_the_leaving_atom": 110}, {"atoms": "Si2–O4", "group": "O(Si)", "length_ang": 1.654, "bond_order": 0.71, "charge": -1.01, "hydrogen_bonds_accepted": 0, "angle_from_the_leaving_atom": 107}], "highest_filled_eV": -10.277, "lowest_empty_eV": 0.916}, "etchant_with_its_waters": {"molecules": "HF₂⁻ + HF + 3 H₂O", "highest_filled_eV": -11.493}}, "mechanism": "associative: the centre takes a new group, and the bond breaks afterwards", "lowest_path_found": [{"point": "the reactants' complex", "molecules": "Si₃C₂H₁₂O₂ + HF₂⁻ + HF + 3 H₂O", "free_energy_at_25_C_kJ_per_mol": {"ωB97M-V": 33.6, "PBE0-D3(BJ)": 33.6, "r²SCAN-D4": 30.2, "LC-ωPBE-D3(BJ)": 35.6, "ωB97M-V in C-PCM": 43.7}, "energy_without_thermal_terms_by_ωB97M-V_kJ_per_mol": -30.0, "centre": "Si2", "centre's_charge": 1.71, "centre's_neighbours": [{"atoms": "Si2–O6", "group": "O(Si), which leaves", "length_ang": 1.659, "bond_order": 0.71, "charge": -0.99, "hydrogen_bonds_accepted": 1}, {"atoms": "Si2–C1", "group": "CH₃", "length_ang": 1.85, "bond_order": 0.82, "charge": -0.93, "angle_from_the_leaving_atom": 110}, {"atoms": "Si2–C3", "group": "CH₃", "length_ang": 1.844, "bond_order": 0.84, "charge": -0.92, "angle_from_the_leaving_atom": 108}, {"atoms": "Si2–O4", "group": "O(Si)", "length_ang": 1.67, "bond_order": 0.69, "charge": -0.99, "hydrogen_bonds_accepted": 1, "angle_from_the_leaving_atom": 106}]}, {"point": "saddle 1", "what": "Between the two ends of its descents, Si2–F8 forms, H26 moves from F10 to O6 and H33 moves from F8 to F9.", "unstable_mode_per_cm": "112i", "that_mode_mostly_changes": ["Si2–F8"], "free_energy_at_25_C_kJ_per_mol": {"ωB97M-V": 67.8, "PBE0-D3(BJ)": 82.9, "r²SCAN-D4": 72.4, "LC-ωPBE-D3(BJ)": 78.2, "ωB97M-V in C-PCM": 84.6}, "energy_without_thermal_terms_by_ωB97M-V_kJ_per_mol": 8.4, "centre": "Si2", "centre's_charge": 1.68, "centre's_neighbours": [{"atoms": "Si2–O6", "group": "O(Si), which leaves", "length_ang": 1.785, "bond_order": 0.51, "charge": -0.94, "hydrogen_bonds_accepted": 1}, {"atoms": "Si2–C1", "group": "CH₃", "length_ang": 1.861, "bond_order": 0.82, "charge": -0.9, "angle_from_the_leaving_atom": 97}, {"atoms": "Si2–C3", "group": "CH₃", "length_ang": 1.862, "bond_order": 0.83, "charge": -0.9, "angle_from_the_leaving_atom": 99}, {"atoms": "Si2–O4", "group": "O(Si)", "length_ang": 1.659, "bond_order": 0.71, "charge": -0.99, "hydrogen_bonds_accepted": 0, "angle_from_the_leaving_atom": 92}, {"atoms": "Si2–F8", "group": "F", "length_ang": 2.178, "bond_order": 0.21, "charge": -0.61, "hydrogen_bonds_accepted": 1, "angle_from_the_leaving_atom": 174}], "other_changing_bonds": [{"atoms": "O6–H26", "length_ang": 1.338, "bond_order": 0.3}, {"atoms": "F8–H33", "length_ang": 1.266, "bond_order": 0.3}, {"atoms": "F9–H33", "length_ang": 1.046, "bond_order": 0.51}, {"atoms": "F10–H26", "length_ang": 1.046, "bond_order": 0.51}]}, {"point": "intermediate 1", "what": "an adduct", "molecules": "Si₃C₂H₁₃O₂F + HF + F⁻ + 3 H₂O", "free_energy_at_25_C_kJ_per_mol": {"ωB97M-V": 62.4, "PBE0-D3(BJ)": 72.7, "r²SCAN-D4": 63.0, "LC-ωPBE-D3(BJ)": 70.5, "ωB97M-V in C-PCM": 67.1}, "energy_without_thermal_terms_by_ωB97M-V_kJ_per_mol": -3.2, "centre": "Si2", "centre's_charge": 1.7, "centre's_neighbours": [{"atoms": "Si2–O6", "group": "OH(Si), which leaves", "length_ang": 1.993, "bond_order": 0.34, "charge": -0.9, "hydrogen_bonds_accepted": 0}, {"atoms": "Si2–C1", "group": "CH₃", "length_ang": 1.869, "bond_order": 0.81, "charge": -0.9, "angle_from_the_leaving_atom": 88}, {"atoms": "Si2–C3", "group": "CH₃", "length_ang": 1.869, "bond_order": 0.81, "charge": -0.9, "angle_from_the_leaving_atom": 88}, {"atoms": "Si2–O4", "group": "O(Si)", "length_ang": 1.676, "bond_order": 0.68, "charge": -0.99, "hydrogen_bonds_accepted": 0, "angle_from_the_leaving_atom": 83}, {"atoms": "Si2–F8", "group": "F", "length_ang": 1.775, "bond_order": 0.44, "charge": -0.62, "hydrogen_bonds_accepted": 1, "angle_from_the_leaving_atom": 174}]}, {"point": "saddle 2", "what": "Between the two ends of its descents, Si2–O6 breaks.", "unstable_mode_per_cm": "76i", "that_mode_mostly_changes": ["Si2–O6"], "free_energy_at_25_C_kJ_per_mol": {"ωB97M-V": 65.1, "PBE0-D3(BJ)": 76.0, "r²SCAN-D4": 67.9, "LC-ωPBE-D3(BJ)": 74.4, "ωB97M-V in C-PCM": 70.6}, "energy_without_thermal_terms_by_ωB97M-V_kJ_per_mol": 0.6, "centre": "Si2", "centre's_charge": 1.72, "centre's_neighbours": [{"atoms": "Si2–O6", "group": "OH(Si), which leaves", "length_ang": 2.296, "bond_order": 0.19, "charge": -0.91, "hydrogen_bonds_accepted": 0}, {"atoms": "Si2–C1", "group": "CH₃", "length_ang": 1.858, "bond_order": 0.83, "charge": -0.9, "angle_from_the_leaving_atom": 83}, {"atoms": "Si2–C3", "group": "CH₃", "length_ang": 1.861, "bond_order": 0.82, "charge": -0.91, "angle_from_the_leaving_atom": 83}, {"atoms": "Si2–O4", "group": "O(Si)", "length_ang": 1.657, "bond_order": 0.71, "charge": -1.0, "hydrogen_bonds_accepted": 0, "angle_from_the_leaving_atom": 80}, {"atoms": "Si2–F8", "group": "F", "length_ang": 1.714, "bond_order": 0.5, "charge": -0.6, "hydrogen_bonds_accepted": 1, "angle_from_the_leaving_atom": 176}]}, {"point": "the products' complex", "molecules": "Si₂C₂H₉OF + SiH₄O + HF₂⁻ + 3 H₂O", "free_energy_at_25_C_kJ_per_mol": {"ωB97M-V": 25.6, "PBE0-D3(BJ)": 33.3, "r²SCAN-D4": 25.4, "LC-ωPBE-D3(BJ)": 34.8, "ωB97M-V in C-PCM": 41.0}, "energy_without_thermal_terms_by_ωB97M-V_kJ_per_mol": -39.9, "centre": "Si2", "centre's_charge": 1.78, "centre's_neighbours": [{"atoms": "Si2–O6", "group": "OH(Si), which leaves", "length_ang": 4.007, "bond_order": 0, "charge": -0.89, "hydrogen_bonds_accepted": 2}, {"atoms": "Si2–C1", "group": "CH₃", "length_ang": 1.845, "bond_order": 0.83, "charge": -0.94}, {"atoms": "Si2–C3", "group": "CH₃", "length_ang": 1.841, "bond_order": 0.83, "charge": -0.93}, {"atoms": "Si2–O4", "group": "O(Si)", "length_ang": 1.638, "bond_order": 0.75, "charge": -1.0, "hydrogen_bonds_accepted": 0}, {"atoms": "Si2–F8", "group": "F", "length_ang": 1.645, "bond_order": 0.59, "charge": -0.58, "hydrogen_bonds_accepted": 1}]}], "barrier": {"at_25_C_kJ_per_mol": {"ωB97M-V": 67.8, "PBE0-D3(BJ)": 82.9, "r²SCAN-D4": 72.4, "LC-ωPBE-D3(BJ)": 78.2, "ωB97M-V in C-PCM": 84.6}, "range_over_the_methods_kJ_per_mol": 16.8, "that_range_as_percent_of_ωB97M-V's_barrier": 25, "by_ωB97M-V_it_runs": "from the separate reactants to saddle 1", "its_parts_by_ωB97M-V_kJ_per_mol": {"energy_in_a_vacuum": -14.1, "the_continuum": 22.5, "zero_point_energy": 5.0, "thermal_enthalpy": 3.5, "minus_T_times_entropy": 50.8}, "the_same_rise_by_the_structures'_B3LYP-D4_kJ_per_mol": 91.1}, "rates": [{"celsius": 25, "barrier_by_ωB97M-V_kJ_per_mol": 67.8, "log10_of_the_rate_per_second_with_1_mol_per_L_of_etchant": {"ωB97M-V": 0.9, "PBE0-D3(BJ)": -1.7, "r²SCAN-D4": 0.1, "LC-ωPBE-D3(BJ)": -0.9, "ωB97M-V in C-PCM": -2.0}, "log10_of_the_dilute_rate_constant_from_the_separate_reactants_by_ωB97M-V_L_per_mol_s": 0.9}, {"celsius": 80, "barrier_by_ωB97M-V_kJ_per_mol": 77.3, "log10_of_the_rate_per_second_with_1_mol_per_L_of_etchant": {"ωB97M-V": 1.4, "PBE0-D3(BJ)": -0.8, "r²SCAN-D4": 0.7, "LC-ωPBE-D3(BJ)": -0.1, "ωB97M-V in C-PCM": -1.1}}], "another_path": {"mechanism": "associative: the centre takes a new group, and the bond breaks afterwards", "points": ["the reactants' complex", {"point": "saddle 3", "what": "Between the two ends of its descents, Si2–F9 forms.", "unstable_mode_per_cm": "102i", "that_mode_mostly_changes": ["Si2–F9"], "free_energy_at_25_C_kJ_per_mol": {"ωB97M-V": 75.3, "PBE0-D3(BJ)": 83.7, "r²SCAN-D4": 71.4, "LC-ωPBE-D3(BJ)": 84.4, "ωB97M-V in C-PCM": 82.9}, "energy_without_thermal_terms_by_ωB97M-V_kJ_per_mol": 2.8, "centre": "Si2", "centre's_charge": 1.68, "centre's_neighbours": [{"atoms": "Si2–O6", "group": "O(Si), which leaves", "length_ang": 1.693, "bond_order": 0.67, "charge": -0.98, "hydrogen_bonds_accepted": 1}, {"atoms": "Si2–C1", "group": "CH₃", "length_ang": 1.865, "bond_order": 0.82, "charge": -0.89, "angle_from_the_leaving_atom": 116}, {"atoms": "Si2–C3", "group": "CH₃", "length_ang": 1.868, "bond_order": 0.81, "charge": -0.9, "angle_from_the_leaving_atom": 117}, {"atoms": "Si2–O4", "group": "O(Si)", "length_ang": 1.73, "bond_order": 0.58, "charge": -1.02, "hydrogen_bonds_accepted": 0, "angle_from_the_leaving_atom": 93}, {"atoms": "Si2–F9", "group": "F", "length_ang": 2.174, "bond_order": 0.22, "charge": -0.64, "hydrogen_bonds_accepted": 2, "angle_from_the_leaving_atom": 81}]}, {"point": "intermediate 2", "what": "an adduct", "molecules": "Si₃C₂H₁₂O₂F⁻ + 2 HF + 3 H₂O", "free_energy_at_25_C_kJ_per_mol": {"ωB97M-V": 60.6, "PBE0-D3(BJ)": 71.3, "r²SCAN-D4": 59.7, "LC-ωPBE-D3(BJ)": 69.0, "ωB97M-V in C-PCM": 72.3}, "energy_without_thermal_terms_by_ωB97M-V_kJ_per_mol": -8.9, "centre": "Si2", "centre's_charge": 1.68, "centre's_neighbours": [{"atoms": "Si2–O6", "group": "O(Si), which leaves", "length_ang": 1.937, "bond_order": 0.39, "charge": -0.94, "hydrogen_bonds_accepted": 1}, {"atoms": "Si2–C1", "group": "CH₃", "length_ang": 1.868, "bond_order": 0.82, "charge": -0.9, "angle_from_the_leaving_atom": 90}, {"atoms": "Si2–C3", "group": "CH₃", "length_ang": 1.871, "bond_order": 0.81, "charge": -0.9, "angle_from_the_leaving_atom": 91}, {"atoms": "Si2–O4", "group": "O(Si)", "length_ang": 1.707, "bond_order": 0.64, "charge": -0.98, "hydrogen_bonds_accepted": 1, "angle_from_the_leaving_atom": 85}, {"atoms": "Si2–F8", "group": "F", "length_ang": 1.789, "bond_order": 0.43, "charge": -0.63, "hydrogen_bonds_accepted": 1, "angle_from_the_leaving_atom": 173}]}, {"point": "saddle 4", "what": "Between the two ends of its descents, Si2–O6 breaks and H27 moves from F10 to O6.", "unstable_mode_per_cm": "100i", "that_mode_mostly_changes": ["F10–H27", "O6–H27", "Si2–O6"], "free_energy_at_25_C_kJ_per_mol": {"ωB97M-V": 69.0, "PBE0-D3(BJ)": 81.7, "r²SCAN-D4": 72.0, "LC-ωPBE-D3(BJ)": 77.8, "ωB97M-V in C-PCM": 81.5}, "energy_without_thermal_terms_by_ωB97M-V_kJ_per_mol": 7.1, "centre": "Si2", "centre's_charge": 1.69, "centre's_neighbours": [{"atoms": "Si2–O6", "group": "OH(Si), which leaves", "length_ang": 1.992, "bond_order": 0.34, "charge": -0.91, "hydrogen_bonds_accepted": 1}, {"atoms": "Si2–C1", "group": "CH₃", "length_ang": 1.866, "bond_order": 0.82, "charge": -0.9, "angle_from_the_leaving_atom": 90}, {"atoms": "Si2–C3", "group": "CH₃", "length_ang": 1.868, "bond_order": 0.81, "charge": -0.91, "angle_from_the_leaving_atom": 90}, {"atoms": "Si2–O4", "group": "O(Si)", "length_ang": 1.679, "bond_order": 0.68, "charge": -0.99, "hydrogen_bonds_accepted": 0, "angle_from_the_leaving_atom": 83}, {"atoms": "Si2–F8", "group": "F", "length_ang": 1.785, "bond_order": 0.43, "charge": -0.61, "hydrogen_bonds_accepted": 1, "angle_from_the_leaving_atom": 173}], "other_changing_bonds": [{"atoms": "O6–H27", "length_ang": 1.186, "bond_order": 0.44}, {"atoms": "F10–H27", "length_ang": 1.162, "bond_order": 0.39}]}, "the products' complex"], "barrier_at_25_C_kJ_per_mol": {"ωB97M-V": 75.3, "PBE0-D3(BJ)": 83.7, "r²SCAN-D4": 72.0, "LC-ωPBE-D3(BJ)": 84.4, "ωB97M-V in C-PCM": 82.9}}, "net_reaction": {"about": "That bond's reaction with the neutral reagent, between separate molecules in the continuum with no explicit water, each at 1 mol/L but for water, which is pure. Against eight measured equilibria, ωB97M-V's net reactions are 28 kJ/mol (109%) too favourable for the four in which HF replaces a borate's OH, and 6 (47%) off on average for the rest. Against the NBS tables (Wagman et al., J. Phys. Chem. Ref. Data 11, Suppl. 2, 1982), ωB97M-V in SMD hydrates a lone HF 14 kJ/mol (43%) too weakly, and a water 4 kJ/mol (16%) too strongly, which by itself makes the side with HF too high.", "smiles": "C[Si](C)(O[SiH3])O[SiH3] + F >> C[Si](C)(F)O[SiH3] + O[SiH3]", "free_energy_at_25_C_kJ_per_mol": {"ωB97M-V": -33.5, "PBE0-D3(BJ)": -30.7, "r²SCAN-D4": -35.9, "LC-ωPBE-D3(BJ)": -29.4, "CCSD(T)": -31.5, "ωB97M-V in C-PCM": -30.3}, "energy_without_thermal_terms_by_ωB97M-V_kJ_per_mol": -27.9}, "starts_in_the_search": 9989, "series": ["Si–OSiH₃, with OSiH₃ or CH₃ on the centre, in which what changes is the number of CH₃ groups on the centre", "Si(OSiH₃)(CH₃)₂–OSiH₃ with each etchant"], "structures_ang": {"the separate cluster": ["C -1.572 1.628 0.412", "Si -0.654 0.031 0.231", "C -1.641 -1.465 0.690", "O -0.152 -0.156 -1.334", "Si 0.835 0.438 -2.504", "O 0.704 0.120 1.170", "Si 2.152 -0.590 1.481", "H -1.893 1.777 1.455", "H -0.937 2.481 0.121", "H -2.470 1.632 -0.228", "H -1.970 -1.404 1.740", "H -1.042 -2.383 0.568", "H -2.537 -1.551 0.054", "H 1.869 1.322 -1.912", "H 0.035 1.211 -3.486", "H 1.493 -0.697 -3.194", "H 2.874 -0.858 0.212", "H 1.954 -1.871 2.204", "H 2.950 0.334 2.321"], "the reactants' complex": ["C 3.242 -0.478 -0.317", "Si 1.458 -0.062 -0.064", "C 1.063 0.717 1.560", "O 0.963 0.967 -1.283", "Si 1.563 1.578 -2.703", "O 0.533 -1.428 -0.230", "Si -0.024 -2.401 -1.449", "F -2.556 1.587 3.000", "F -2.856 -0.627 -0.617", "F -2.117 2.899 1.179", "O -0.523 -2.401 2.309", "O -1.775 1.479 -0.950", "O -2.884 -0.961 2.131", "H 3.868 0.428 -0.256", "H 3.584 -1.182 0.459", "H 3.407 -0.948 -1.301", "H 1.369 0.060 2.389", "H 1.598 1.675 1.661", "H -0.017 0.909 1.651", "H 1.947 0.468 -3.608", "H 2.750 2.422 -2.426", "H 0.490 2.389 -3.317", "H -1.080 -3.271 -0.892", "H 1.092 -3.238 -1.957", "H -0.553 -1.579 -2.561", "H -2.373 0.286 -0.764", "H -2.339 2.227 2.126", "H -0.077 -2.108 1.494", "H -1.368 -1.890 2.303", "H -0.809 1.346 -1.066", "H -1.884 2.041 -0.129", "H -2.766 -0.045 2.470", "H -2.925 -0.859 1.158"], "saddle 1": ["C 0.063 -0.771 -1.278", "Si -0.632 -0.213 0.355", "C -0.768 1.589 0.804", "O -1.586 -1.293 1.176", "Si -3.134 -1.838 1.189", "O 0.801 -0.623 1.338", "Si 0.929 -1.880 2.423", "F -2.501 0.162 -0.697", "F -2.399 1.664 -2.452", "F 2.755 0.620 0.777", "O 3.700 -1.398 -0.961", "O 0.217 2.391 -3.114", "O 2.083 2.644 -1.026", "H -0.627 -0.663 -2.123", "H 0.359 -1.830 -1.193", "H 0.977 -0.195 -1.496", "H -0.898 2.214 -0.092", "H -1.650 1.742 1.446", "H 0.120 1.940 1.350", "H -3.512 -2.482 -0.091", "H -3.197 -2.866 2.260", "H -4.101 -0.766 1.522", "H 0.057 -1.672 3.601", "H 0.621 -3.179 1.784", "H 2.345 -1.879 2.863", "H 1.900 0.083 1.051", "H 2.292 1.921 -0.402", "H 3.434 -0.666 -0.373", "H 2.876 -1.647 -1.407", "H 0.795 2.407 -2.322", "H -0.668 2.124 -2.796", "H 1.798 3.377 -0.459", "H -2.451 0.984 -1.658"], "intermediate 1": ["C 0.399 -0.902 -1.242", "Si -0.430 -0.501 0.385", "C -0.354 1.175 1.207", "O -1.040 -1.779 1.282", "Si -2.484 -2.526 1.490", "O 1.275 -0.968 1.306", "Si 1.421 -2.190 2.418", "F -2.022 -0.218 -0.346", "F -1.778 0.730 -4.447", "F 3.125 0.376 0.734", "O -1.975 1.707 -2.236", "O 0.227 3.151 -1.656", "O 2.661 1.981 -1.285", "H -0.221 -0.642 -2.111", "H 0.607 -1.984 -1.277", "H 1.365 -0.385 -1.332", "H -1.130 1.863 0.843", "H -0.491 1.044 2.294", "H 0.630 1.643 1.059", "H -2.977 -3.125 0.225", "H -2.274 -3.610 2.480", "H -3.512 -1.593 2.015", "H 0.574 -1.969 3.613", "H 1.138 -3.521 1.833", "H 2.844 -2.171 2.852", "H 2.165 -0.334 1.042", "H 2.832 1.383 -0.508", "H -1.145 2.208 -2.007", "H -2.052 1.001 -1.555", "H 1.090 2.695 -1.478", "H 0.045 3.659 -0.850", "H 3.339 2.670 -1.229", "H -1.848 1.130 -3.517"], "saddle 2": ["C 0.378 -0.892 -1.336", "Si -0.589 -0.541 0.211", "C -0.428 1.040 1.179", "O -1.063 -1.870 1.080", "Si -2.431 -2.591 1.627", "O 1.396 -1.060 1.242", "Si 1.452 -2.090 2.527", "F -2.117 -0.237 -0.504", "F -1.529 0.804 -4.621", "F 3.178 0.499 0.732", "O -1.949 1.756 -2.423", "O 0.172 3.158 -1.552", "O 2.622 2.029 -1.252", "H 0.722 -1.937 -1.334", "H 1.268 -0.249 -1.398", "H -0.234 -0.728 -2.235", "H -0.501 0.823 2.257", "H 0.546 1.517 1.003", "H -1.222 1.753 0.914", "H -3.191 -3.203 0.508", "H -2.030 -3.652 2.581", "H -3.303 -1.611 2.323", "H 0.482 -1.711 3.584", "H 1.189 -3.487 2.108", "H 2.819 -2.027 3.112", "H 2.182 -0.392 1.040", "H 2.840 1.441 -0.466", "H -1.143 2.241 -2.089", "H -2.113 1.045 -1.770", "H 1.049 2.714 -1.404", "H -0.058 3.546 -0.694", "H 3.297 2.723 -1.248", "H -1.691 1.189 -3.701"], "the products' complex": ["C 1.080 -3.631 1.114", "Si 0.207 -2.091 0.594", "C -1.625 -2.107 0.779", "O 0.629 -1.652 -0.926", "Si 1.663 -1.839 -2.194", "O -0.855 1.483 -0.874", "Si -1.383 0.761 -2.265", "F 0.780 -0.880 1.550", "F -0.055 2.856 3.158", "F 1.338 3.631 1.496", "O -2.013 1.498 1.717", "O 1.600 1.411 0.053", "O -0.564 4.291 -0.363", "H 0.767 -4.478 0.481", "H 2.172 -3.517 1.024", "H 0.839 -3.878 2.161", "H -1.903 -2.327 1.822", "H -2.061 -1.138 0.496", "H -2.061 -2.887 0.133", "H 2.371 -0.563 -2.440", "H 2.650 -2.904 -1.886", "H 0.884 -2.218 -3.395", "H -2.109 -0.499 -1.981", "H -2.316 1.706 -2.925", "H -0.243 0.478 -3.171", "H 0.603 3.225 2.405", "H 1.585 2.233 0.603", "H -1.651 1.473 0.808", "H -1.333 1.969 2.239", "H 1.559 0.677 0.689", "H 0.102 1.388 -0.575", "H -0.795 3.380 -0.635", "H 0.138 4.148 0.308"], "saddle 3": ["C 0.890 -0.389 -2.279", "Si -0.005 -0.793 -0.693", "C -1.777 -1.383 -0.676", "O 0.761 -2.293 -0.299", "Si 0.583 -3.905 -0.368", "O 0.559 -0.021 0.704", "Si 1.043 -0.742 2.115", "F -2.502 0.281 2.648", "F -0.876 1.173 -1.015", "F 0.038 3.652 2.070", "O 0.571 3.141 -1.842", "O -2.006 2.070 1.096", "O 1.536 2.524 0.597", "H 1.663 0.374 -2.090", "H 1.387 -1.282 -2.686", "H 0.206 0.016 -3.040", "H -2.015 -1.799 0.317", "H -1.886 -2.208 -1.403", "H -2.514 -0.608 -0.920", "H 1.825 -4.552 0.128", "H 0.337 -4.369 -1.762", "H -0.553 -4.373 0.472", "H 0.091 -1.786 2.559", "H 1.083 0.340 3.129", "H 2.401 -1.325 2.001", "H 1.330 2.859 -0.318", "H -2.275 1.025 1.991", "H 1.123 2.852 -2.583", "H -0.022 2.364 -1.635", "H -1.351 2.677 1.501", "H -1.560 1.714 0.267", "H 0.723 3.174 1.427", "H 1.192 1.594 0.588"], "intermediate 2": ["C -1.516 0.913 -0.907", "Si -0.098 1.213 0.271", "C -0.151 2.556 1.573", "O 1.240 0.153 0.257", "Si 2.859 0.447 0.099", "O -0.856 -0.054 1.523", "Si 0.047 -0.880 2.641", "F 0.786 2.246 -0.893", "F 0.557 -1.459 -3.279", "F -2.991 -1.003 1.249", "O -2.031 -2.934 -0.371", "O 1.052 1.293 -3.465", "O 0.483 -2.199 -1.004", "H -1.505 1.619 -1.749", "H -2.479 1.007 -0.384", "H -1.466 -0.109 -1.313", "H 0.051 3.553 1.156", "H 0.603 2.354 2.352", "H -1.132 2.568 2.072", "H 3.262 0.559 -1.323", "H 3.560 -0.712 0.702", "H 3.244 1.681 0.824", "H -0.870 -1.281 3.739", "H 1.114 -0.021 3.202", "H 0.655 -2.112 2.082", "H 0.511 -1.784 -2.292", "H -2.010 -0.512 1.366", "H -2.460 -2.249 0.194", "H -2.570 -2.969 -1.176", "H 0.874 0.336 -3.380", "H 0.965 1.641 -2.554", "H 0.722 -1.415 -0.459", "H -0.450 -2.445 -0.752"], "saddle 4": ["C -1.073 0.337 -1.157", "Si 0.112 0.962 0.143", "C -0.436 2.140 1.485", "O 1.654 0.307 0.252", "Si 3.192 0.773 -0.070", "O -0.363 -0.576 1.317", "Si 0.760 -1.258 2.339", "F 0.735 2.256 -0.916", "F -0.283 0.702 -4.771", "F -2.624 -0.747 1.928", "O -3.533 -2.900 0.677", "O 1.365 1.974 -3.472", "O -0.907 -3.068 -0.306", "H -1.427 1.162 -1.793", "H -1.944 -0.172 -0.720", "H -0.555 -0.387 -1.808", "H -0.449 3.185 1.143", "H 0.248 2.069 2.347", "H -1.441 1.875 1.849", "H 3.446 0.836 -1.532", "H 4.092 -0.245 0.526", "H 3.499 2.096 0.529", "H 1.666 -2.186 1.628", "H -0.016 -2.043 3.335", "H 1.548 -0.237 3.067", "H 0.386 1.203 -4.227", "H -1.505 -0.654 1.627", "H -3.753 -3.571 1.341", "H -3.263 -2.102 1.197", "H 2.225 1.524 -3.463", "H 1.117 2.073 -2.519", "H -0.629 -2.200 0.034", "H -1.843 -3.127 -0.010"]}, "run_times": ["search by a learned potential (OrbMol-v2) plus a model of solvation (33 atoms): 865 s on 32 vCPUs (AMD EPYC).", "convergence of saddles, with the descents to their ends, by B3LYP-D4 in C-PCM water, in PySCF, 5 runs (33 atoms): 796 to 4,614 s each on 16 vCPUs (AMD EPYC, Intel Xeon).", "relaxation of the lowest candidates by B3LYP-D4 in C-PCM water, in PySCF, 4 runs (33 atoms): 573 to 937 s each on 16 vCPUs (AMD EPYC).", "vibrations by B3LYP-D4 in C-PCM water, in PySCF, 8 runs (33 atoms): 857 to 1,539 s each on 32 vCPUs (AMD EPYC, Intel Xeon).", "def2-TZVPD single points in PySCF, in four functionals in SMD water, and in ωB97M-V also in C-PCM and a vacuum, 9 runs (33 atoms): 618 to 2,056 s each on 8 vCPUs (AMD EPYC, Intel Xeon).", "search by a learned potential (OrbMol-v2) plus a model of solvation, 3 runs (14 to 19 atoms): 131 to 416 s each on 16 vCPUs (AMD EPYC).", "relaxation of the lowest candidates by B3LYP-D4 in C-PCM water, in PySCF (19 atoms): 190 s on 8 vCPUs (Intel Xeon).", "vibrations by B3LYP-D4 in C-PCM water, in PySCF, 2 runs (15 to 19 atoms): 158 to 232 s each on 16 vCPUs (AMD EPYC, Intel Xeon).", "relaxation of the lowest candidates by B3LYP-D4 in C-PCM water, in PySCF, 4 runs (2 to 15 atoms): 12 to 198 s each on 4 vCPUs (AMD EPYC).", "vibrations by B3LYP-D4 in C-PCM water, in PySCF, 3 runs (2 to 14 atoms): 7 to 177 s each on 4 vCPUs (AMD EPYC).", "search by a learned potential (OrbMol-v2) plus a model of solvation, 2 runs (2 to 6 atoms): 11 to 18 s each on 4 vCPUs (AMD EPYC).", "def2-TZVPD single points in PySCF, in four functionals in SMD water, and in ωB97M-V also in C-PCM and a vacuum, 5 runs (2 to 19 atoms): 11 to 334 s each on 4 vCPUs (AMD EPYC)."]}